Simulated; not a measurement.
{"formula": "SiTe2", "space_group": "P-3m1", "property": "surface energy and work function", "of": {"face": "(0 1 -1 3)", "termination": "Te, with Si at 0.71 Å beneath it as cut"}, "method": {"name": "r²SCAN+rVV10 on a slab", "program": "dft", "known_error": "In our r²SCAN tests, work functions were 0.2 eV too low on average and up to 0.7 (37 faces of 16 crystals), and five elements' mean surface energies within 21% of measurement; compounds' are untested."}, "notes": ["The surface stress is rough: in our test on one face of a metal, it went from 0.8 to 1.9 N/m with the mesh and the thickness.", "Layers, chains or molecules can stay where the learned potential left them, with forces under the limit, so the outer atoms' moves are unsure.", "The cut breaks 4.4 Si–Te (2.71 Å) bonds per nm², for the two new faces together.", "The slab is bare and stoichiometric. A learned potential (PET-OMat) chose its cut and starting positions, from which r²SCAN+rVV10 relaxed it. A reconstruction may have been missed, and no other thickness was tried.", "The values leave out spin–orbit coupling.", "The remaining notes are on the crystal's structure and ground state.", "A real form can lie above another if it is made at high pressure or temperature. DFT can also misrank two forms, as r²SCAN puts rutile above anatase, and hcp Co above bcc."], "structure": {"cell": {"a": 3.788, "c": 6.74}, "sites": [["Si", "1a", 0, 0, 0], ["Te", "2d", "1/3", "2/3", 0.2386]], "relaxed_in": "r²SCAN+rVV10", "starting_structure": "a calculated one from the Materials Project", "slab": {"atoms": 27, "thickness_A": 16.7, "surface_cell": {"a": 3.79, "b": 12.08, "gamma": 99.0}}}, "values": {"surface_energy_J_per_m2": 0.18, "work_function_eV": 4.92, "tensile_surface_stress_averaged_over_directions_N_per_m": -0.1, "outer_atoms_move_out_from_slab_middle_A": {"Te": 0.04}}, "ground_state": {"method": "r²SCAN+rVV10", "program": "dft", "energy_above_hull_meV_per_atom": 122, "magnetic_order": "none"}, "notes_on_the_results": {"notes": ["The remaining notes are on the crystal's structure and ground state.", "The crystal lies 122 meV per atom above another structure of this formula, one built by analogy with a form of SiS₂, in space group P2_1/c, whose strongest bonds, judged by their lengths, form a three-dimensional network."]}, "run_times": {"this_property": ["The learned potential PET-OMat, first guess at the structure, which DFT may not use (3 atoms): 10 s on 4 vCPUs (AMD EPYC).", "The learned potential PET-OMat, screening and relaxations of candidate slabs, 3 runs (at most 112 atoms): from 38 s (1 face) to 97 s (12 faces) on 16 vCPUs (Intel Xeon), summing to 2.9 min.", "r²SCAN+rVV10 relaxation in a fixed cell (6 atoms, 100 k-points, cell with vacuum, 3 steps): 17 s on 4 vCPUs (AMD EPYC).", "r²SCAN+rVV10 relaxation in a fixed cell, 2 runs (cell with vacuum, 8 steps): 5.8 min (18 atoms, 50 k-points) and 6.0 min (27 atoms, 30 k-points) on 16 vCPUs.", "r²SCAN+rVV10 single point, 3 runs: from 5 s (3 atoms, 2,250 k-points) to 23 s (3 atoms, 2,310 k-points) on 4 vCPUs (AMD EPYC), summing to 34 s.", "r²SCAN+rVV10 single point, 3 runs: from 13 s (3 atoms, 2,625 k-points) to 1.9 min (27 atoms, 75 k-points, cell with vacuum) on 16 vCPUs (AMD EPYC), summing to 2.8 min.", "Together these used 4.7 vCPU-hours.", "These runs were for 3 cuts of its faces together."]}}